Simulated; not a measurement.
{"formula": "Fe2Ir", "space_group": "C2/m", "property": "magnetic ground state among collinear orders", "method": {"name": "r²SCAN", "program": "dft", "known_error": "On metals of V to Ni other than oxides and halides in our tests, it told rightly whether a magnet has a net moment or is an antiferromagnet in 82 of 96, made strong magnets' net moments 14% too large on average, and gave moments to 13 of 22 that have no magnetic order. Its competing phases and elements may have used any of our builds. Put on one zero, their energies agreed within 0.13 meV per atom in nine of ten, but about one magnetic run in fifty ended in another state."}, "notes": ["The moments are spins alone, and a site's is that within a sphere whose radius is about 0.4 of its atom's shortest bond.", "A label such as Fe1 counts that element's sites, in the structure's order.", "The values with spin–orbit coupling rest on a further run, with no atom moved and the spins started along c. All the others leave it out.", "Moments that are too large can reverse the polarisation's sign, as they do in iron.", "r²SCAN puts the magnetic metals Cr, Fe and Co too low in energy beside many of their compounds, so one that has been made can seem unstable, most of all where that element is among its competing phases.", "In our tests r²SCAN made most magnetic metals' net moments too large, a few by over half. A weak moment can be several times too large, and even a large one may not be real."], "caution": "Some of these results are doubtful; see the notes after them.", "structure": {"cell": {"a": 9.358, "b": 2.888, "c": 6.04, "beta": 108.87}, "sites": [["Fe", "4i", 0.0043, 0, 0.2384], ["Fe", "4i", 0.3348, 0, 0.9231], ["Ir", "4i", 0.3387, 0, 0.4078]], "relaxed_in": "r²SCAN", "starting_structure": "a calculated one from the Alexandria database"}, "values": {"magnetic_order": "ferromagnetic", "kind_of_order_is_decided_in_this_method": true, "net_moment_μB_per_formula_unit": 6.5, "magnetisation_T": 1.96, "site_moments_μB": {"Fe1": 3.04, "Fe2": 3.01, "Ir": 0.65}, "spin_polarisation_at_fermi_level_percent": -32, "with_spin_orbit": {"sizes_of_spin_moments_μB": {"Fe": 3.01, "Ir": 0.62}, "net_spin_moment_μB_per_formula_unit": 6.44}, "without_it_on_the_same_k_points": {"sizes_of_spin_moments_μB": {"Fe": 3.03, "Ir": 0.65}, "net_spin_moment_μB_per_formula_unit": 6.49}, "list_of_orders": [{"order": "parallel spins", "energy_meV_per_magnetic_atom": 0}, {"order": "spins opposed in none of the Fe1–Fe2 pairs at 2.50 Å, none of the Fe2–Fe2 pairs at 2.53 Å and all of the Fe1–Fe1 pairs at 3.17 Å", "energy_meV_per_magnetic_atom": 39}, {"order": "spins opposed in none of the Fe1–Fe2 pairs at 2.50 Å, all of the Fe2–Fe2 pairs at 2.53 Å and none of the Fe1–Fe1 pairs at 3.17 Å", "energy_meV_per_magnetic_atom": 108}, {"order": "spins opposed in all of the Fe1–Fe2 pairs at 2.50 Å, none of the Fe2–Fe2 pairs at 2.53 Å and none of the Fe1–Fe1 pairs at 3.17 Å", "energy_meV_per_magnetic_atom": 329}]}, "ground_state": {"method": "r²SCAN", "program": "dft", "energy_above_hull_meV_per_atom": 81}, "notes_on_the_results": {"notes": ["By their coarse meshes of k-points, the list's energies can be several meV off.", "The polarisation is averaged over about 0.1 eV, and is negative since it favours the minority spin.", "Another structure of this formula, one from Alexandria in space group Cmcm, lies 61 meV per atom below the crystal.", "This is the lowest state found from 26 collinear starts. The list's distances and energies, per Fe, are from rougher runs with fewer k-points, on the structure relaxed from parallel spins. With the two compared states relaxed and with the full k-points, the best other state lies 15.6 meV per Fe higher. The list leaves out further states, from +143 up.", "The best other state, which lay at +39 meV per Fe in the rougher runs, has relaxed into a structure that differs from the ground state's by a strain of up to 4.4% and shifts of up to 0.10 Å. A start with parallel spins that is relaxed from there reaches no clearly lower form."]}}